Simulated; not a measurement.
{"formula": "MgSiO3", "space_group": "R-3", "property": "the elastic constants, and the bulk, shear and Young's moduli, in a hybrid", "method": {"name": "small strains in a hybrid, starting from the crystal as relaxed in B3LYP", "program": "dft", "run_in": "B3LYP", "as_run": ["The DFT code strained the relaxed crystal in B3LYP. Its stresses are corrected for a coarse k-mesh by runs of r²SCAN."], "in_general": "The crystal is strained slightly along each independent direction, in the hybrid that relaxed it and its own magnetic order. Each cell's atoms are relaxed on a coarse k-mesh, and r²SCAN's change of stress on a fine one corrects for that, except in a magnetic or correlated insulator, or where a strain nearly closes r²SCAN's gap. The moduli are Hill's means at 0 K. The DFT code relaxes the crystal and each strained cell's atoms, and gives the stresses. Our own scripts combine them and fit the constants."}, "notes": ["The DFT code strained the relaxed crystal in B3LYP. Its stresses are corrected for a coarse k-mesh by runs of r²SCAN."], "values": {"bulk_modulus_in_GPa": 203, "shear_modulus_in_GPa": 126, "Young's_modulus_in_GPa": 313}, "structure": {"cell": {"a": 4.751, "c": 13.643}, "sites": [["Mg", "6c", 0, 0, 0.1394], ["Si", "6c", 0, 0, 0.3421], ["O", "18f", 0.0113, 0.3808, 0.9268]], "relaxed_in": "B3LYP", "starting_structure": "a calculated one from the Materials Project"}, "notes_on_the_results": {"notes": ["Elastic constants in GPa (atoms relaxed under strains of about 1%, x along a and y in the plane of a and b): C₁₁ = 453, C₁₂ = 149, C₁₃ = 72.0, C₃₃ = 363, C₄₄ = 96.3, C₁₄ = 20.1, C₁₅ = 24.1.", "A polycrystal, by Hill's mean: bulk modulus 203 GPa, shear modulus 126 GPa, Young's modulus 313 GPa, Poisson's ratio 0.24.", "Held at the hybrid's lattice and not its own, and with its atoms relaxed, r²SCAN gives a bulk modulus of 199 GPa and a shear modulus of 129 GPa."]}, "run_times": {"this_calculation": ["r²SCAN relaxation in a fixed cell for the elastic constants (10 atoms, 6×6×6 k-mesh, 4 steps): 9 s on 4 vCPUs (Intel Xeon).", "r²SCAN relaxation in a fixed cell for the elastic constants, 4 runs (10 atoms, 6×6×6 k-mesh, 4 steps): 7 to 12 s each on 16 vCPUs, summing to 34 s.", "B3LYP relaxation in a fixed cell for the elastic constants, 4 runs (10 atoms, 50 k-points, 3 steps): 6 to 8 s each on 16 vCPUs (AMD EPYC), summing to 29 s.", "r²SCAN single point for the elastic constants, 8 runs (10 atoms): from 5 s (50 k-points) to 10 s (6×6×6 k-mesh) on 4 vCPUs (Intel Xeon), summing to 60 s.", "Together these used 21 vCPU-minutes."]}}